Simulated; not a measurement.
{"formula": "Ti2RhPtCu2Al2", "space_group": "P-4m2", "property": "optical response and colour of a metal", "method": {"name": "r²SCAN", "program": "dft", "known_error": "In our tests on 21 metals, its reflectance near 633 nm missed the measured one by 4 percentage points in the median, but by 19 to 28 in copper, TiN and AuAl₂, and in an earlier test by 38 in VN."}, "notes": ["The spectrum is that of independent particles, without local fields or spin–orbit coupling. The free electrons' damping isn't calculated, but taken as 0.1 eV. The transitions between bands are smeared by 0.1 eV, and their lifetimes, which would smooth peaks and dips, are left out.", "A reflectance is a flat surface's at normal incidence, and the colour is that of its mirror reflection in daylight. They and ε are means over polarisations. The film is free-standing and has that mean ε, and the sunlight is AM1.5G. The sphere is far smaller than the wavelength, and a value for a range is a mean over photon energy. The dip is the lowest clear local minimum from 390 to 750 nm, and its place is only rough.", "r²SCAN puts the filled d bands of Cu too high, so any transitions from them begin too low, in a true metal by some tenths of an eV.", "The lowest plasmon is taken as the first energy at which ε₁ rises through zero with an ε₂ under 2, or under 5 if that zero is sharp. The strongest peak of energy loss can lie far higher. Over 8 eV ε₁ often grazes zero, so the plasmon can be many eV wide, and another zero could have counted. Its energy hasn't been tested against measurement."], "structure": {"cell": {"a": 4.297, "c": 6.087}, "sites": [["Ti", "2g", 0, 0.5, 0.2459], ["Rh", "1a", 0, 0, 0], ["Pt", "1c", 0.5, 0.5, 0.5], ["Cu", "1b", 0.5, 0.5, 0], ["Cu", "1d", 0, 0, 0.5], ["Al", "2g", 0, 0.5, 0.753]], "relaxed_in": "r²SCAN", "starting_structure": "a calculated one from the Open Quantum Materials Database"}, "values": {"unscreened_plasma_energy_of_free_electrons_eV": 3.05, "polarisation_of_plasmon_and_onset": "none, as they are those of the mean ε", "lowest_plasmon_eV": 16.09, "interband_onset_eV": null, "reflectance_percent": {"450 nm": 40, "550 nm": 48, "633 nm": 56, "650 nm": 58}, "permittivity_at_633_nm": {"ε1": -2.0, "ε2": 21}, "dip_in_reflectance": {"wavelength_nm": 430, "reflectance_percent": 38}, "interband_ε2": {"0.5 eV": 6.3, "0.75 eV": 2.2, "1 eV": 16, "1.25 eV": 44, "1.5 eV": 31, "2 eV": 20, "3 eV": 12, "5 eV": 12}, "plasmonic_quality_−ε1/ε2_at_633_nm": 0.1, "colour_CIELAB": {"L*": 75, "a*": 3, "b*": 9, "C*": 10}, "sunlight_absorbed_by_an_opaque_piece_percent": 48, "daylight_through_a_10_nm_film_percent": 27, "width_of_hyperbolic_range_eV": 0.0, "absorption_of_a_small_sphere_in_water_um2_per_um3": {"400 to 700 nm": 14, "700 to 1350 nm": 3.1}, "mean_interband_ε2_from_800_to_2500_nm": 20}, "ground_state": {"method": "r²SCAN", "program": "dft", "energy_above_hull_meV_per_atom": 17, "magnetic_order": "none"}, "notes_on_the_results": {"notes": ["The free electrons' plasma energy is 3.05 eV (3.1 across c and 3.0 along c). The mean ε₁ first rises through zero at 0.61 eV, but with an ε₂ of 7.4 that is too damped to count as a plasmon. The lowest zero that is sharp, or has little loss, is the plasmon at 16.09 eV.", "Up to 8 eV, the mean ε₂ of the transitions between bands has local peaks of 45 at 1.3 eV and 17 at 4.2 eV. It is already over 1 at 0.3 eV, the lowest energy that is looked at, so no onset is given. A clear window, in which it stays under 1 just above the plasmon, is looked for only where the plasmon lies under 5 eV.", "Between 0.5 and 5 eV, a small sphere of it in water absorbs with its most prominent peak at 0.60 eV, where its cross-section for each volume is 7.7 μm² per μm³ and ε is −1.6 + 7.9i for the polarisation that absorbs most. By 5 eV that cross-section has risen further, to 44. The sphere's plasmon needs ε₁ near −3.5 and a small ε₂.", "From 4.32 eV to 4.39 eV, ε₁ is negative for one polarisation and positive for another. But to count as hyperbolic it has to be larger in size than ε₂ in both, and no such range is 0.05 eV wide. Within that stretch it comes nearest at 4.36 eV, where ε is −0.73 + 16i across c and 0.62 + 17i along c."]}, "run_times": {"this_property": ["r²SCAN single point with independent-particle optics (8 atoms, 490 k-points, 245-point k-mesh for the optics, 108 bands, k·p interpolation between the k-points): 56 s on 4 vCPUs (AMD EPYC)."]}}